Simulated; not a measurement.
{"formula": "Ca2Cu2Al", "space_group": "C2/c", "property": "electric field gradients and quadrupole couplings", "method": {"name": "r²SCAN", "program": "dft", "known_error": "In our tests on 74 crystals, 83 quadrupole couplings of various elements lay typically 10% from the measured ones, and within 25% four times in five, though small ones can be far off."}, "notes": ["The gradients are for atoms at rest. Vzz is the tensor's principal value of largest size. A coupling is the size of eQVzz/h, for the isotope's tabulated quadrupole moment Q (Stone, IAEA, INDC(NDS)-0833, 2021)."], "caution": "Some of these results are doubtful; see the notes after them.", "structure": {"cell": {"a": 9.628, "b": 5.681, "c": 7.881, "beta": 102.23}, "sites": [["Ca", "8f", 0.1511, 0.1306, 0.1516], ["Cu", "8f", 0.1295, 0.3668, 0.5006], ["Al", "4e", 0, 0.6232, 0.25]], "relaxed_in": "r²SCAN", "starting_structure": "a calculated one from the Alexandria database"}, "values": {"sites": {"Ca": {"Vzz_1e21_V_per_m2": 1.93, "asymmetry": 0.67, "isotope": "43Ca", "quadrupole_coupling_size_MHz": 1.91, "highest_NQR_line_MHz": 0.389}, "Cu": {"Vzz_1e21_V_per_m2": 5.32, "asymmetry": 0.11, "Vzz_axis": "at 90° to its shortest bond (to Al)", "isotope": "63Cu", "quadrupole_coupling_size_MHz": 28.3, "highest_NQR_line_MHz": 14.2}, "Al": {"Vzz_1e21_V_per_m2": -0.71, "asymmetry": 0.91, "isotope": "27Al", "quadrupole_coupling_size_MHz": 2.5, "highest_NQR_line_MHz": 0.672}}}, "ground_state": {"method": "r²SCAN", "program": "dft", "energy_above_hull_meV_per_atom": 8, "magnetic_order": "none"}, "notes_on_the_results": {"notes": ["Among the atoms of Cu, Vzz lies along 2 different directions.", "By Löwdin's projections, Cu's d orbitals hold 9.76 electrons, and dxy + dx²−y² − (dxz + dyz)/2 − dz² is −0.02, with z along the axis of Vzz. These counts move charge from anions to cations, so they compare only between sites with like neighbours, and to about 0.03 electron. A positive imbalance makes Vzz more positive, but uneven p orbitals, which aren't counted, often outweigh it.", "At Ca and Al, a coarser mesh of k-points may change the gradient by up to a quarter, or by 0.04 × 10²¹ V/m² where it is small.", "Where the asymmetry is near 1, Vzz's sign and axis say little.", "The remaining notes are on the crystal's structure and ground state.", "Another structure of this formula, one built by analogy with a form of Ca₂Cu₂Ga, in space group Immm, lies 8 meV per atom below the crystal."]}, "run_times": {"this_property": ["r²SCAN single point with electric field gradients, 2 runs (10 atoms): 20 s (968 k-points) and 40 s (1,920 k-points) on 16 vCPUs (AMD EPYC).", "r²SCAN single point (10 atoms, 405 k-points): 15 s on 16 vCPUs (AMD EPYC).", "Together these used 20 vCPU-minutes."]}}